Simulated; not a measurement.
{"material": "amorphous Nb₀.₉Mg₀.₁O₂.₃₅ on GaN", "family": "amorphous insulators on GaN and silicon carbide", "design": {"channel": "GaN", "host": "Nb", "guest": "Mg", "share": 0.1, "nitrogen": 0}, "what": "one periodic stack of amorphous Nb₀.₉Mg₀.₁O₂.₃₅ and GaN(0001), with two interfaces", "formula": "Ga120Mg3Nb28H18N120O82", "method": "Quenched from the melt with the learned potential PET-MAD, and partly relaxed in r²SCAN with the channel's inner planes held. The barriers use this stack's line-up, HSE06 edges for the channel, and dielectric-dependent PBE0 edges for the vibrating glass. The channel is two mirrored halves, whose backs are capped with hydrogen and face each other across a gap.", "check_against_measurements": {"summary": "Barriers for holes were compared with 18 photoemission values from three groups, mostly of simple oxides on GaN. A change of insulator within one group's values was 0.63 eV off, against 1.03 eV for predicting no change, but among the metal oxides alone it was hardly better than predicting no change. Barriers for electrons failed the same check (1.6 eV off, no better than no change), and oxynitrides, the interface's own dipole and the other properties are unchecked.", "properties": {"barrier for holes": {"bar": "missed, with an error in a change of 0.63 eV, where 0.5 was allowed and predicting no change gives 1.03", "least_change_taken_as_resolved": "0.65 eV"}}, "failed": {"barrier for electrons": "an error in a change of 1.63 eV, against a bar of 0.50 and 1.60 for predicting no change"}}, "known_limit": "Against 12 measured cases on GaN and SiC, ten of this method's conduction edges were within about 0.8 eV, as often high as low. MgO's was about 3 eV too low, and that of an oxide of Al and Ti 1.5 eV too high. So a change in the barrier for electrons between insulators was no better than predicting none.", "caveats": ["By our own rule, a cell is partly crystallised if its cations' strongest Bragg peak is over half a perfect crystal's. Glassy ones have 0.15 to 0.4 of it, and some lie between.", "The hybrid's gaps of these glasses can miss those of real films by about 2 eV either way. Silica's is 9.9 eV against a measured 8.9 (Afanas'ev and Stesmans, 2000), and MgO's barriers on GaN are 2.3 eV for holes and 0.1 for electrons, against a measured 1.2 and 2.8 (Supardan and colleagues, 2019)."], "quench_ps": 13.8, "partly_crystallised": false, "strongest_bragg_peak_of_the_cations": 0.282, "barriers_ev": {"electrons": 0.647, "holes": 1.662}, "r2scan_gap_at_one_k_point_ev": 2.425, "largest_force_left_ev_angstrom": 0.086, "structure_from_learned_potential": {"lattice_angstrom": [[9.567, 5.524, 0.0], [-9.567, 5.524, 0.0], [0.0, 0.0, 48.248]], "sites_fractional": [["Ga", 0.9987, 0.4993, 0.5785], ["Ga", 0.1685, 0.8362, 0.5804], ["Ga", 0.0023, 0.0052, 0.5816], ["Ga", 0.1725, 0.3375, 0.5794], ["Ga", 0.335, 0.6672, 0.5815], ["Ga", 0.3344, 0.1682, 0.5811], ["Ga", 0.5051, 0.5043, 0.5804], ["Ga", 0.672, 0.8347, 0.5824], ["Ga", 0.501, 0.0019, 0.5824], ["Ga", 0.6692, 0.3354, 0.5809], ["Ga", 0.8372, 0.6707, 0.5801], ["Ga", 0.8377, 0.1691, 0.5826], ["N", 0.1689, 0.6686, 0.5673], ["N", 0.3361, 0.002, 0.5684], ["N", 0.168, 0.1674, 0.5672], ["N", 0.3392, 0.5053, 0.5676], ["N", 0.5035, 0.8355, 0.5698], ["N", 0.5008, 0.3335, 0.5681], ["N", 0.6712, 0.672, 0.5672], ["N", 0.8355, 0.0023, 0.5683], ["N", 0.6692, 0.1676, 0.5693], ["N", 0.8336, 0.5014, 0.5669], ["N", 0.0035, 0.8395, 0.5684], ["N", 0.0024, 0.3334, 0.5679], ["Ga", 0.1674, 0.6671, 0.5273], ["Ga", 0.334, 0.0004, 0.5278], ["Ga", 0.1666, 0.166, 0.5273], ["Ga", 0.3344, 0.5011, 0.5274], ["Ga", 0.5009, 0.8337, 0.5285], ["Ga", 0.4999, 0.3332, 0.5277], ["Ga", 0.6673, 0.6679, 0.5274], ["Ga", 0.8336, 0.0001, 0.528], ["Ga", 0.6672, 0.1666, 0.5282], ["Ga", 0.8329, 0.5001, 0.527], ["Ga", 0.0004, 0.8345, 0.5277], ["Ga", 0.9998, 0.3325, 0.5274], ["N", 0.0, 0.5, 0.5144], ["N", 0.1667, 0.8333, 0.5144], ["N", 0.0, 0.0, 0.5144], ["N", 0.1667, 0.3333, 0.5144], ["N", 0.3333, 0.6667, 0.5144], ["N", 0.3333, 0.1667, 0.5144], ["N", 0.5, 0.5, 0.5144], ["N", 0.6667, 0.8333, 0.5144], ["N", 0.5, 0.0, 0.5144], ["N", 0.6667, 0.3333, 0.5144], ["N", 0.8333, 0.6667, 0.5144], ["N", 0.8333, 0.1667, 0.5144], ["Ga", 0.0, 0.5, 0.4739], ["Ga", 0.1667, 0.8333, 0.4739], ["Ga", 0.0, 0.0, 0.4739], ["Ga", 0.1667, 0.3333, 0.4739], ["Ga", 0.3333, 0.6667, 0.4739], ["Ga", 0.3333, 0.1667, 0.4739], ["Ga", 0.5, 0.5, 0.4739], ["Ga", 0.6667, 0.8333, 0.4739], ["Ga", 0.5, 0.0, 0.4739], ["Ga", 0.6667, 0.3333, 0.4739], ["Ga", 0.8333, 0.6667, 0.4739], ["Ga", 0.8333, 0.1667, 0.4739], ["N", 0.1667, 0.6667, 0.4606], ["N", 0.3333, 1.0, 0.4606], ["N", 0.1667, 0.1667, 0.4606], ["N", 0.3333, 0.5, 0.4606], ["N", 0.5, 0.8333, 0.4606], ["N", 0.5, 0.3333, 0.4606], ["N", 0.6667, 0.6667, 0.4606], ["N", 0.8333, 1.0, 0.4606], ["N", 0.6667, 0.1667, 0.4606], ["N", 0.8333, 0.5, 0.4606], ["N", 0.0, 0.8333, 0.4606], ["N", 1.0, 0.3333, 0.4606], ["Ga", 0.1667, 0.6667, 0.42], ["Ga", 0.3333, 1.0, 0.42], ["Ga", 0.1667, 0.1667, 0.42], ["Ga", 0.3333, 0.5, 0.42], ["Ga", 0.5, 0.8333, 0.42], ["Ga", 0.5, 0.3333, 0.42], ["Ga", 0.6667, 0.6667, 0.42], ["Ga", 0.8333, 1.0, 0.42], ["Ga", 0.6667, 0.1667, 0.42], ["Ga", 0.8333, 0.5, 0.42], ["Ga", 0.0, 0.8333, 0.42], ["Ga", 1.0, 0.3333, 0.42], ["N", 0.0, 0.5, 0.4068], ["N", 0.1667, 0.8333, 0.4068], ["N", 0.0, 0.0, 0.4068], ["N", 0.1667, 0.3333, 0.4068], ["N", 0.3333, 0.6667, 0.4068], ["N", 0.3333, 0.1667, 0.4068], ["N", 0.5, 0.5, 0.4068], ["N", 0.6667, 0.8333, 0.4068], ["N", 0.5, 0.0, 0.4068], ["N", 0.6667, 0.3333, 0.4068], ["N", 0.8333, 0.6667, 0.4068], ["N", 0.8333, 0.1667, 0.4068], ["Ga", 0.0, 0.5, 0.3662], ["Ga", 0.1667, 0.8333, 0.3662], ["Ga", 0.0, 0.0, 0.3662], ["Ga", 0.1667, 0.3333, 0.3662], ["Ga", 0.3333, 0.6667, 0.3662], ["Ga", 0.3333, 0.1667, 0.3662], ["Ga", 0.5, 0.5, 0.3662], ["Ga", 0.6667, 0.8333, 0.3662], ["Ga", 0.5, 0.0, 0.3662], ["Ga", 0.6667, 0.3333, 0.3662], ["Ga", 0.8333, 0.6667, 0.3662], ["Ga", 0.8333, 0.1667, 0.3662], ["N", 0.1667, 0.6667, 0.3529], ["N", 0.3333, 1.0, 0.3529], ["N", 0.1667, 0.1667, 0.3529], ["N", 0.3333, 0.5, 0.3529], ["N", 0.5, 0.8333, 0.3529], ["N", 0.5, 0.3333, 0.3529], ["N", 0.6667, 0.6667, 0.3529], ["N", 0.8333, 1.0, 0.3529], ["N", 0.6667, 0.1667, 0.3529], ["N", 0.8333, 0.5, 0.3529], ["N", 0.0, 0.8333, 0.3529], ["N", 1.0, 0.3333, 0.3529], ["H", 0.3333, 1.0, 0.3318], ["H", 0.1667, 0.1667, 0.3318], ["H", 0.3333, 0.5, 0.3318], ["H", 0.5, 0.8333, 0.3318], ["H", 0.6667, 0.6667, 0.3318], ["H", 0.6667, 0.1667, 0.3318], ["H", 0.8333, 0.5, 0.3318], ["H", 0.0, 0.8333, 0.3318], ["H", 1.0, 0.3333, 0.3318], ["Ga", 0.9977, 0.5022, 0.0019], ["Ga", 0.1687, 0.8344, 0.0003], ["Ga", 0.0053, 0.003, 0.9986], ["Ga", 0.1644, 0.3351, 0.9987], ["Ga", 0.3312, 0.6639, 0.0026], ["Ga", 0.3337, 0.1654, 0.0021], ["Ga", 0.4948, 0.4943, 0.0003], ["Ga", 0.6718, 0.8377, 0.9991], ["Ga", 0.502, 0.0001, 0.0013], ["Ga", 0.6605, 0.3317, 0.9985], ["Ga", 0.8326, 0.6688, 0.9978], ["Ga", 0.8342, 0.1692, 0.0013], ["N", 0.1651, 0.668, 0.0143], ["N", 0.3348, 0.9987, 0.0143], ["N", 0.1667, 0.1697, 0.0129], ["N", 0.3307, 0.4975, 0.0136], ["N", 0.5033, 0.8323, 0.0135], ["N", 0.4989, 0.3321, 0.0147], ["N", 0.6639, 0.6654, 0.0117], ["N", 0.8384, 0.0032, 0.0131], ["N", 0.6656, 0.1685, 0.0131], ["N", 0.8271, 0.5004, 0.0121], ["N", 0.0003, 0.8331, 0.0125], ["N", 0.0007, 0.3364, 0.0145], ["Ga", 0.1662, 0.6671, 0.0543], ["Ga", 0.3335, 0.9996, 0.0543], ["Ga", 0.1661, 0.1672, 0.0534], ["Ga", 0.3326, 0.4987, 0.0539], ["Ga", 0.5013, 0.8334, 0.0539], ["Ga", 0.5004, 0.3333, 0.0542], ["Ga", 0.6665, 0.6665, 0.0529], ["Ga", 0.8345, 0.0004, 0.0535], ["Ga", 0.6666, 0.1676, 0.0537], ["Ga", 0.8317, 0.5001, 0.0531], ["Ga", 0.9999, 0.8332, 0.0532], ["Ga", 0.0008, 0.3338, 0.0541], ["N", 0.0, 0.5, 0.0671], ["N", 0.1667, 0.8333, 0.0671], ["N", 0.0, 0.0, 0.0671], ["N", 0.1667, 0.3333, 0.0671], ["N", 0.3333, 0.6667, 0.0671], ["N", 0.3333, 0.1667, 0.0671], ["N", 0.5, 0.5, 0.0671], ["N", 0.6667, 0.8333, 0.0671], ["N", 0.5, 0.0, 0.0671], ["N", 0.6667, 0.3333, 0.0671], ["N", 0.8333, 0.6667, 0.0671], ["N", 0.8333, 0.1667, 0.0671], ["Ga", 0.0, 0.5, 0.1077], ["Ga", 0.1667, 0.8333, 0.1077], ["Ga", 0.0, 0.0, 0.1077], ["Ga", 0.1667, 0.3333, 0.1077], ["Ga", 0.3333, 0.6667, 0.1077], ["Ga", 0.3333, 0.1667, 0.1077], ["Ga", 0.5, 0.5, 0.1077], ["Ga", 0.6667, 0.8333, 0.1077], ["Ga", 0.5, 0.0, 0.1077], ["Ga", 0.6667, 0.3333, 0.1077], ["Ga", 0.8333, 0.6667, 0.1077], ["Ga", 0.8333, 0.1667, 0.1077], ["N", 0.1667, 0.6667, 0.1209], ["N", 0.3333, 1.0, 0.1209], ["N", 0.1667, 0.1667, 0.1209], ["N", 0.3333, 0.5, 0.1209], ["N", 0.5, 0.8333, 0.1209], ["N", 0.5, 0.3333, 0.1209], ["N", 0.6667, 0.6667, 0.1209], ["N", 0.8333, 1.0, 0.1209], ["N", 0.6667, 0.1667, 0.1209], ["N", 0.8333, 0.5, 0.1209], ["N", 0.0, 0.8333, 0.1209], ["N", 1.0, 0.3333, 0.1209], ["Ga", 0.1667, 0.6667, 0.1615], ["Ga", 0.3333, 1.0, 0.1615], ["Ga", 0.1667, 0.1667, 0.1615], ["Ga", 0.3333, 0.5, 0.1615], ["Ga", 0.5, 0.8333, 0.1615], ["Ga", 0.5, 0.3333, 0.1615], ["Ga", 0.6667, 0.6667, 0.1615], ["Ga", 0.8333, 1.0, 0.1615], ["Ga", 0.6667, 0.1667, 0.1615], ["Ga", 0.8333, 0.5, 0.1615], ["Ga", 0.0, 0.8333, 0.1615], ["Ga", 1.0, 0.3333, 0.1615], ["N", 0.0, 0.5, 0.1748], ["N", 0.1667, 0.8333, 0.1748], ["N", 0.0, 0.0, 0.1748], ["N", 0.1667, 0.3333, 0.1748], ["N", 0.3333, 0.6667, 0.1748], ["N", 0.3333, 0.1667, 0.1748], ["N", 0.5, 0.5, 0.1748], ["N", 0.6667, 0.8333, 0.1748], ["N", 0.5, 0.0, 0.1748], ["N", 0.6667, 0.3333, 0.1748], ["N", 0.8333, 0.6667, 0.1748], ["N", 0.8333, 0.1667, 0.1748], ["Ga", 0.0, 0.5, 0.2153], ["Ga", 0.1667, 0.8333, 0.2153], ["Ga", 0.0, 0.0, 0.2153], ["Ga", 0.1667, 0.3333, 0.2153], ["Ga", 0.3333, 0.6667, 0.2153], ["Ga", 0.3333, 0.1667, 0.2153], ["Ga", 0.5, 0.5, 0.2153], ["Ga", 0.6667, 0.8333, 0.2153], ["Ga", 0.5, 0.0, 0.2153], ["Ga", 0.6667, 0.3333, 0.2153], ["Ga", 0.8333, 0.6667, 0.2153], ["Ga", 0.8333, 0.1667, 0.2153], ["N", 0.1667, 0.6667, 0.2286], ["N", 0.3333, 1.0, 0.2286], ["N", 0.1667, 0.1667, 0.2286], ["N", 0.3333, 0.5, 0.2286], ["N", 0.5, 0.8333, 0.2286], ["N", 0.5, 0.3333, 0.2286], ["N", 0.6667, 0.6667, 0.2286], ["N", 0.8333, 1.0, 0.2286], ["N", 0.6667, 0.1667, 0.2286], ["N", 0.8333, 0.5, 0.2286], ["N", 0.0, 0.8333, 0.2286], ["N", 1.0, 0.3333, 0.2286], ["H", 0.3333, 1.0, 0.2497], ["H", 0.1667, 0.1667, 0.2497], ["H", 0.3333, 0.5, 0.2497], ["H", 0.5, 0.8333, 0.2497], ["H", 0.6667, 0.6667, 0.2497], ["H", 0.6667, 0.1667, 0.2497], ["H", 0.8333, 0.5, 0.2497], ["H", 0.0, 0.8333, 0.2497], ["H", 1.0, 0.3333, 0.2497], ["O", 0.4999, 0.9698, 0.9631], ["Nb", 0.1853, 0.9893, 0.9344], ["O", 0.8434, 0.2038, 0.9643], ["O", 0.9897, 0.6708, 0.7209], ["Nb", 0.849, 0.5529, 0.7891], ["O", 0.9835, 0.4991, 0.9637], ["O", 0.8369, 0.704, 0.9596], ["Nb", 0.5721, 0.1952, 0.8774], ["O", 0.7061, 0.8528, 0.6207], ["O", 0.2004, 0.1931, 0.7784], ["O", 0.2106, 0.338, 0.6164], ["O", 0.0099, 0.5159, 0.8482], ["Nb", 0.7922, 0.5932, 0.7107], ["O", 0.5764, 0.2942, 0.9073], ["O", 0.861, 0.2779, 0.9124], ["O", 0.5638, 0.5707, 0.8583], ["O", 0.0982, 0.1624, 0.7226], ["Nb", 0.1186, 0.506, 0.7498], ["O", 0.2922, 0.1577, 0.9166], ["O", 0.0966, 0.6405, 0.6713], ["O", 0.542, 0.3422, 0.7897], ["O", 0.0278, 0.9906, 0.9604], ["Nb", 0.1495, 0.654, 0.6337], ["Nb", 0.8234, 0.1276, 0.8893], ["O", 0.4971, 0.9637, 0.8403], ["O", 0.6695, 0.0216, 0.6654], ["O", 0.7235, 0.0642, 0.7979], ["Nb", 0.5007, 0.0088, 0.6588], ["O", 0.5526, 0.5277, 0.6169], ["O", 0.0099, 0.0375, 0.6213], ["O", 0.255, 0.1873, 0.6747], ["Nb", 0.5285, 0.6232, 0.893], ["O", 0.2571, 0.5836, 0.8216], ["O", 0.8271, 0.382, 0.8029], ["O", 0.0965, 0.2858, 0.6642], ["Nb", 0.8136, 0.0062, 0.6431], ["O", 0.2405, 0.7215, 0.8707], ["O", 0.8022, 0.0356, 0.7388], ["O", 0.3187, 0.5247, 0.8725], ["O", 0.136, 0.4635, 0.7117], ["Mg", 0.8928, 0.9528, 0.7156], ["O", 0.4904, 0.1502, 0.677], ["O", 0.964, 0.7577, 0.7871], ["O", 0.2262, 0.7198, 0.7375], ["O", 0.7403, 0.577, 0.817], ["O", 0.4491, 0.4378, 0.9639], ["Nb", 0.1402, 0.5072, 0.8762], ["Nb", 0.9151, 0.3371, 0.8337], ["O", 0.7956, 0.5716, 0.6727], ["Nb", 0.6899, 0.512, 0.6361], ["O", 0.2043, 0.8527, 0.9621], ["Nb", 0.8441, 0.8467, 0.9382], ["Nb", 0.6419, 0.9417, 0.8288], ["O", 0.7669, 0.7378, 0.7143], ["O", 0.3118, 0.6637, 0.9647], ["O", 0.4391, 0.7716, 0.9124], ["O", 0.0168, 0.2873, 0.8119], ["Nb", 0.405, 0.8739, 0.8801], ["O", 0.3627, 0.4129, 0.7032], ["Nb", 0.4469, 0.2953, 0.6914], ["Mg", 0.2051, 0.3515, 0.7985], ["O", 0.2056, 0.9223, 0.7041], ["Nb", 0.1777, 0.1881, 0.638], ["O", 0.3912, 0.4426, 0.8174], ["Nb", 0.5559, 0.4254, 0.8224], ["Nb", 0.1717, 0.3195, 0.6988], ["O", 0.7235, 0.8691, 0.9618], ["Nb", 0.3625, 0.8223, 0.9443], ["O", 0.3277, 0.1474, 0.9641], ["O", 0.3817, 0.2055, 0.7323], ["O", 0.0218, 0.8885, 0.9151], ["O", 0.0217, 0.9178, 0.7418], ["O", 0.6812, 0.3584, 0.6191], ["O", 0.9535, 0.3307, 0.7544], ["O", 0.1299, 0.3382, 0.961], ["O", 0.5289, 0.4111, 0.6632], ["O", 0.1627, 0.813, 0.6186], ["O", 0.3687, 0.8358, 0.6753], ["Nb", 0.2064, 0.7669, 0.7002], ["O", 0.865, 0.0258, 0.9118], ["O", 0.394, 0.0464, 0.8745], ["O", 0.4884, 0.0071, 0.6209], ["O", 0.2427, 0.958, 0.7652], ["O", 0.0049, 0.5045, 0.6168], ["O", 0.1094, 0.5014, 0.9125], ["O", 0.7905, 0.0123, 0.8533], ["O", 0.8391, 0.6614, 0.6179], ["Nb", 0.4196, 0.6199, 0.8344], ["O", 0.4714, 0.4645, 0.9122], ["O", 0.6183, 0.4071, 0.7137], ["O", 0.513, 0.7766, 0.8634], ["O", 0.8953, 0.9879, 0.6746], ["O", 0.7028, 0.7384, 0.9089], ["O", 0.0103, 0.3024, 0.8688], ["O", 0.3091, 0.6591, 0.6198], ["O", 0.6178, 0.0483, 0.8927], ["O", 0.5661, 0.7621, 0.8114], ["O", 0.2426, 0.4785, 0.767], ["Mg", 0.5764, 0.3105, 0.751], ["O", 0.0404, 0.5979, 0.7735], ["Nb", 0.0818, 0.793, 0.7565], ["Nb", 0.9838, 0.3542, 0.9452], ["Nb", 0.204, 0.1015, 0.7487], ["O", 0.5442, 0.2985, 0.848], ["O", 0.8498, 0.1599, 0.6205], ["O", 0.6095, 0.3197, 0.9612], ["O", 0.7488, 0.2354, 0.8563], ["Nb", 0.462, 0.3107, 0.9406], ["O", 0.2963, 0.8992, 0.9149], ["Nb", 0.7863, 0.1543, 0.7617], ["O", 0.7649, 0.5163, 0.7554], ["O", 0.6511, 0.1835, 0.749], ["O", 0.3047, 0.1543, 0.619]]}, "structure_after_r2scan": {"lattice_angstrom": [[9.567, 5.524, 0.0], [-9.567, 5.524, 0.0], [0.0, 0.0, 48.248]], "sites_fractional": [["Ga", 0.9991, 0.5005, 0.5793], ["Ga", 0.167, 0.8361, 0.5805], ["Ga", 0.9991, 0.004, 0.5816], ["Ga", 0.1709, 0.3372, 0.5801], ["Ga", 0.3332, 0.668, 0.5825], ["Ga", 0.332, 0.1671, 0.5813], ["Ga", 0.5031, 0.5044, 0.5808], ["Ga", 0.6697, 0.8341, 0.5822], ["Ga", 0.4994, 0.0025, 0.5821], ["Ga", 0.6683, 0.3361, 0.581], ["Ga", 0.8357, 0.6698, 0.5803], ["Ga", 0.8347, 0.1682, 0.5829], ["N", 0.1682, 0.6693, 0.5674], ["N", 0.3342, 0.0019, 0.5681], ["N", 0.1658, 0.1672, 0.5674], ["N", 0.337, 0.5054, 0.5682], ["N", 0.5017, 0.8356, 0.5698], ["N", 0.499, 0.3336, 0.5684], ["N", 0.6695, 0.6711, 0.5673], ["N", 0.8333, 0.0021, 0.5682], ["N", 0.6678, 0.1683, 0.5692], ["N", 0.8337, 0.5016, 0.5671], ["N", 0.0017, 0.839, 0.5685], ["N", 0.0008, 0.3332, 0.5684], ["Ga", 0.1674, 0.6672, 0.5275], ["Ga", 0.3336, 0.0004, 0.5277], ["Ga", 0.1663, 0.1663, 0.5275], ["Ga", 0.3341, 0.5012, 0.5277], ["Ga", 0.5003, 0.8335, 0.5285], ["Ga", 0.4997, 0.3333, 0.5279], ["Ga", 0.6671, 0.6677, 0.5275], ["Ga", 0.8333, 0.0002, 0.528], ["Ga", 0.6671, 0.1668, 0.5283], ["Ga", 0.8332, 0.5002, 0.5272], ["Ga", 0.0002, 0.8345, 0.5278], ["Ga", 0.9997, 0.3326, 0.5278], ["N", 0.0, 0.5, 0.5144], ["N", 0.1667, 0.8333, 0.5144], ["N", 0.0, 0.0, 0.5144], ["N", 0.1667, 0.3333, 0.5144], ["N", 0.3333, 0.6667, 0.5144], ["N", 0.3333, 0.1667, 0.5144], ["N", 0.5, 0.5, 0.5144], ["N", 0.6667, 0.8333, 0.5144], ["N", 0.5, 0.0, 0.5144], ["N", 0.6667, 0.3333, 0.5144], ["N", 0.8333, 0.6667, 0.5144], ["N", 0.8333, 0.1667, 0.5144], ["Ga", 0.0, 0.5, 0.4739], ["Ga", 0.1667, 0.8333, 0.4739], ["Ga", 0.0, 0.0, 0.4739], ["Ga", 0.1667, 0.3333, 0.4739], ["Ga", 0.3333, 0.6667, 0.4739], ["Ga", 0.3333, 0.1667, 0.4739], ["Ga", 0.5, 0.5, 0.4739], ["Ga", 0.6667, 0.8333, 0.4739], ["Ga", 0.5, 0.0, 0.4739], ["Ga", 0.6667, 0.3333, 0.4739], ["Ga", 0.8333, 0.6667, 0.4739], ["Ga", 0.8333, 0.1667, 0.4739], ["N", 0.1667, 0.6667, 0.4606], ["N", 0.3333, 1.0, 0.4606], ["N", 0.1667, 0.1667, 0.4606], ["N", 0.3333, 0.5, 0.4606], ["N", 0.5, 0.8333, 0.4606], ["N", 0.5, 0.3333, 0.4606], ["N", 0.6667, 0.6667, 0.4606], ["N", 0.8333, 1.0, 0.4606], ["N", 0.6667, 0.1667, 0.4606], ["N", 0.8333, 0.5, 0.4606], ["N", 0.0, 0.8333, 0.4606], ["N", 1.0, 0.3333, 0.4606], ["Ga", 0.1667, 0.6667, 0.42], ["Ga", 0.3333, 1.0, 0.42], ["Ga", 0.1667, 0.1667, 0.42], ["Ga", 0.3333, 0.5, 0.42], ["Ga", 0.5, 0.8333, 0.42], ["Ga", 0.5, 0.3333, 0.42], ["Ga", 0.6667, 0.6667, 0.42], ["Ga", 0.8333, 1.0, 0.42], ["Ga", 0.6667, 0.1667, 0.42], ["Ga", 0.8333, 0.5, 0.42], ["Ga", 0.0, 0.8333, 0.42], ["Ga", 1.0, 0.3333, 0.42], ["N", 0.0, 0.5, 0.4068], ["N", 0.1667, 0.8333, 0.4068], ["N", 0.0, 0.0, 0.4068], ["N", 0.1667, 0.3333, 0.4068], ["N", 0.3333, 0.6667, 0.4068], ["N", 0.3333, 0.1667, 0.4068], ["N", 0.5, 0.5, 0.4068], ["N", 0.6667, 0.8333, 0.4068], ["N", 0.5, 0.0, 0.4068], ["N", 0.6667, 0.3333, 0.4068], ["N", 0.8333, 0.6667, 0.4068], ["N", 0.8333, 0.1667, 0.4068], ["Ga", 0.0, 0.5, 0.3662], ["Ga", 0.1667, 0.8333, 0.3662], ["Ga", 0.0, 0.0, 0.3662], ["Ga", 0.1667, 0.3333, 0.3662], ["Ga", 0.3333, 0.6667, 0.3662], ["Ga", 0.3333, 0.1667, 0.3662], ["Ga", 0.5, 0.5, 0.3662], ["Ga", 0.6667, 0.8333, 0.3662], ["Ga", 0.5, 0.0, 0.3662], ["Ga", 0.6667, 0.3333, 0.3662], ["Ga", 0.8333, 0.6667, 0.3662], ["Ga", 0.8333, 0.1667, 0.3662], ["N", 0.1667, 0.6667, 0.3529], ["N", 0.3333, 1.0, 0.3529], ["N", 0.1667, 0.1667, 0.3529], ["N", 0.3333, 0.5, 0.3529], ["N", 0.5, 0.8333, 0.3529], ["N", 0.5, 0.3333, 0.3529], ["N", 0.6667, 0.6667, 0.3529], ["N", 0.8333, 1.0, 0.3529], ["N", 0.6667, 0.1667, 0.3529], ["N", 0.8333, 0.5, 0.3529], ["N", 0.0, 0.8333, 0.3529], ["N", 1.0, 0.3333, 0.3529], ["H", 0.3333, 1.0, 0.3318], ["H", 0.1667, 0.1667, 0.3318], ["H", 0.3333, 0.5, 0.3318], ["H", 0.5, 0.8333, 0.3318], ["H", 0.6667, 0.6667, 0.3318], ["H", 0.6667, 0.1667, 0.3318], ["H", 0.8333, 0.5, 0.3318], ["H", 0.0, 0.8333, 0.3318], ["H", 1.0, 0.3333, 0.3318], ["Ga", 0.9976, 0.4994, 0.0014], ["Ga", 0.1691, 0.8322, 0.0005], ["Ga", 0.0052, 0.0004, 0.9987], ["Ga", 0.164, 0.3328, 0.9985], ["Ga", 0.3313, 0.662, 0.0029], ["Ga", 0.3339, 0.1632, 0.0021], ["Ga", 0.4938, 0.4912, 0.0004], ["Ga", 0.6723, 0.8354, 0.9993], ["Ga", 0.5016, 0.9973, 0.0011], ["Ga", 0.6604, 0.3295, 0.9987], ["Ga", 0.8324, 0.6661, 0.9982], ["Ga", 0.834, 0.1672, 0.0011], ["N", 0.1643, 0.6653, 0.0142], ["N", 0.3352, 0.9966, 0.0144], ["N", 0.1669, 0.1678, 0.0127], ["N", 0.3301, 0.495, 0.0136], ["N", 0.5037, 0.8303, 0.0135], ["N", 0.4988, 0.3297, 0.0148], ["N", 0.6635, 0.6627, 0.0118], ["N", 0.8387, 0.0013, 0.013], ["N", 0.6653, 0.1662, 0.013], ["N", 0.8277, 0.4981, 0.0121], ["N", 0.0005, 0.8311, 0.0126], ["N", 0.0007, 0.3344, 0.0143], ["Ga", 0.1658, 0.6667, 0.0543], ["Ga", 0.3336, 0.9994, 0.0543], ["Ga", 0.1661, 0.1672, 0.0534], ["Ga", 0.3324, 0.4982, 0.0539], ["Ga", 0.5013, 0.8333, 0.0539], ["Ga", 0.5004, 0.333, 0.0543], ["Ga", 0.6663, 0.6661, 0.053], ["Ga", 0.8346, 0.0004, 0.0535], ["Ga", 0.6665, 0.1673, 0.0536], ["Ga", 0.8318, 0.4998, 0.0532], ["Ga", 0.9999, 0.833, 0.0533], ["Ga", 0.0008, 0.3336, 0.054], ["N", 0.0, 0.5, 0.0671], ["N", 0.1667, 0.8333, 0.0671], ["N", 0.0, 0.0, 0.0671], ["N", 0.1667, 0.3333, 0.0671], ["N", 0.3333, 0.6667, 0.0671], ["N", 0.3333, 0.1667, 0.0671], ["N", 0.5, 0.5, 0.0671], ["N", 0.6667, 0.8333, 0.0671], ["N", 0.5, 0.0, 0.0671], ["N", 0.6667, 0.3333, 0.0671], ["N", 0.8333, 0.6667, 0.0671], ["N", 0.8333, 0.1667, 0.0671], ["Ga", 0.0, 0.5, 0.1077], ["Ga", 0.1667, 0.8333, 0.1077], ["Ga", 0.0, 0.0, 0.1077], ["Ga", 0.1667, 0.3333, 0.1077], ["Ga", 0.3333, 0.6667, 0.1077], ["Ga", 0.3333, 0.1667, 0.1077], ["Ga", 0.5, 0.5, 0.1077], ["Ga", 0.6667, 0.8333, 0.1077], ["Ga", 0.5, 0.0, 0.1077], ["Ga", 0.6667, 0.3333, 0.1077], ["Ga", 0.8333, 0.6667, 0.1077], ["Ga", 0.8333, 0.1667, 0.1077], ["N", 0.1667, 0.6667, 0.1209], ["N", 0.3333, 1.0, 0.1209], ["N", 0.1667, 0.1667, 0.1209], ["N", 0.3333, 0.5, 0.1209], ["N", 0.5, 0.8333, 0.1209], ["N", 0.5, 0.3333, 0.1209], ["N", 0.6667, 0.6667, 0.1209], ["N", 0.8333, 1.0, 0.1209], ["N", 0.6667, 0.1667, 0.1209], ["N", 0.8333, 0.5, 0.1209], ["N", 0.0, 0.8333, 0.1209], ["N", 1.0, 0.3333, 0.1209], ["Ga", 0.1667, 0.6667, 0.1615], ["Ga", 0.3333, 1.0, 0.1615], ["Ga", 0.1667, 0.1667, 0.1615], ["Ga", 0.3333, 0.5, 0.1615], ["Ga", 0.5, 0.8333, 0.1615], ["Ga", 0.5, 0.3333, 0.1615], ["Ga", 0.6667, 0.6667, 0.1615], ["Ga", 0.8333, 1.0, 0.1615], ["Ga", 0.6667, 0.1667, 0.1615], ["Ga", 0.8333, 0.5, 0.1615], ["Ga", 0.0, 0.8333, 0.1615], ["Ga", 1.0, 0.3333, 0.1615], ["N", 0.0, 0.5, 0.1748], ["N", 0.1667, 0.8333, 0.1748], ["N", 0.0, 0.0, 0.1748], ["N", 0.1667, 0.3333, 0.1748], ["N", 0.3333, 0.6667, 0.1748], ["N", 0.3333, 0.1667, 0.1748], ["N", 0.5, 0.5, 0.1748], ["N", 0.6667, 0.8333, 0.1748], ["N", 0.5, 0.0, 0.1748], ["N", 0.6667, 0.3333, 0.1748], ["N", 0.8333, 0.6667, 0.1748], ["N", 0.8333, 0.1667, 0.1748], ["Ga", 0.0, 0.5, 0.2153], ["Ga", 0.1667, 0.8333, 0.2153], ["Ga", 0.0, 0.0, 0.2153], ["Ga", 0.1667, 0.3333, 0.2153], ["Ga", 0.3333, 0.6667, 0.2153], ["Ga", 0.3333, 0.1667, 0.2153], ["Ga", 0.5, 0.5, 0.2153], ["Ga", 0.6667, 0.8333, 0.2153], ["Ga", 0.5, 0.0, 0.2153], ["Ga", 0.6667, 0.3333, 0.2153], ["Ga", 0.8333, 0.6667, 0.2153], ["Ga", 0.8333, 0.1667, 0.2153], ["N", 0.1667, 0.6667, 0.2286], ["N", 0.3333, 1.0, 0.2286], ["N", 0.1667, 0.1667, 0.2286], ["N", 0.3333, 0.5, 0.2286], ["N", 0.5, 0.8333, 0.2286], ["N", 0.5, 0.3333, 0.2286], ["N", 0.6667, 0.6667, 0.2286], ["N", 0.8333, 1.0, 0.2286], ["N", 0.6667, 0.1667, 0.2286], ["N", 0.8333, 0.5, 0.2286], ["N", 0.0, 0.8333, 0.2286], ["N", 1.0, 0.3333, 0.2286], ["H", 0.3333, 1.0, 0.2497], ["H", 0.1667, 0.1667, 0.2497], ["H", 0.3333, 0.5, 0.2497], ["H", 0.5, 0.8333, 0.2497], ["H", 0.6667, 0.6667, 0.2497], ["H", 0.6667, 0.1667, 0.2497], ["H", 0.8333, 0.5, 0.2497], ["H", 0.0, 0.8333, 0.2497], ["H", 1.0, 0.3333, 0.2497], ["O", 0.4984, 0.962, 0.9631], ["Nb", 0.1834, 0.9803, 0.9347], ["O", 0.8397, 0.1943, 0.9639], ["O", 0.9687, 0.6736, 0.7198], ["Nb", 0.814, 0.5255, 0.7883], ["O", 0.9807, 0.4886, 0.9632], ["O", 0.8375, 0.6958, 0.9599], ["Nb", 0.5648, 0.1761, 0.8784], ["O", 0.6977, 0.8476, 0.6206], ["O", 0.1898, 0.1882, 0.7788], ["O", 0.201, 0.3347, 0.6175], ["O", 0.9929, 0.4895, 0.8486], ["Nb", 0.7666, 0.5894, 0.7114], ["O", 0.5696, 0.2812, 0.9075], ["O", 0.8527, 0.2579, 0.9117], ["O", 0.5547, 0.5586, 0.8586], ["O", 0.0815, 0.1526, 0.7231], ["Nb", 0.0992, 0.4958, 0.7496], ["O", 0.287, 0.1476, 0.9168], ["O", 0.0677, 0.6363, 0.6713], ["O", 0.5893, 0.3861, 0.791], ["O", 0.0278, 0.9843, 0.9604], ["Nb", 0.1498, 0.6631, 0.6353], ["Nb", 0.8185, 0.1092, 0.8887], ["O", 0.4803, 0.9432, 0.8412], ["O", 0.6455, 0.9995, 0.6647], ["O", 0.7031, 0.0476, 0.7993], ["Nb", 0.4805, 0.9938, 0.6579], ["O", 0.5418, 0.5292, 0.6179], ["O", 0.9971, 0.0302, 0.6212], ["O", 0.2334, 0.1718, 0.6746], ["Nb", 0.5211, 0.6217, 0.8955], ["O", 0.2232, 0.5164, 0.827], ["O", 0.8178, 0.3619, 0.8014], ["O", 0.0689, 0.2627, 0.664], ["Nb", 0.8016, 0.9993, 0.6433], ["O", 0.2349, 0.7026, 0.8698], ["O", 0.7787, 0.0303, 0.7403], ["O", 0.3143, 0.5093, 0.8751], ["O", 0.1194, 0.4474, 0.712], ["Mg", 0.8685, 0.9466, 0.7168], ["O", 0.4703, 0.1283, 0.6789], ["O", 0.9173, 0.732, 0.7858], ["O", 0.2002, 0.7062, 0.7365], ["O", 0.759, 0.5647, 0.8245], ["O", 0.4435, 0.4276, 0.9645], ["Nb", 0.1275, 0.4792, 0.8743], ["Nb", 0.8969, 0.3139, 0.8321], ["O", 0.7675, 0.5739, 0.673], ["Nb", 0.6803, 0.5117, 0.636], ["O", 0.2051, 0.846, 0.9623], ["Nb", 0.8456, 0.8385, 0.9385], ["Nb", 0.6242, 0.9199, 0.8289], ["O", 0.7386, 0.7307, 0.7171], ["O", 0.3083, 0.6555, 0.9651], ["O", 0.436, 0.7515, 0.913], ["O", 0.9925, 0.2542, 0.8112], ["Nb", 0.3952, 0.8552, 0.8797], ["O", 0.3451, 0.4002, 0.7009], ["Nb", 0.4288, 0.2788, 0.6905], ["Mg", 0.1924, 0.3445, 0.8002], ["O", 0.1873, 0.9219, 0.7065], ["Nb", 0.1656, 0.1796, 0.6377], ["O", 0.3968, 0.4316, 0.8171], ["Nb", 0.569, 0.4326, 0.8279], ["Nb", 0.1529, 0.3042, 0.698], ["O", 0.7259, 0.8624, 0.9621], ["Nb", 0.3622, 0.8132, 0.9445], ["O", 0.3291, 0.1387, 0.9643], ["O", 0.3646, 0.1954, 0.7335], ["O", 0.02, 0.8752, 0.9156], ["O", 0.9951, 0.9107, 0.7431], ["O", 0.6789, 0.3615, 0.619], ["O", 0.9368, 0.3208, 0.7545], ["O", 0.1258, 0.3296, 0.9607], ["O", 0.5112, 0.3782, 0.6607], ["O", 0.157, 0.8163, 0.6188], ["O", 0.3295, 0.8222, 0.6718], ["Nb", 0.1768, 0.7613, 0.7004], ["O", 0.8656, 0.013, 0.9117], ["O", 0.3859, 0.032, 0.8754], ["O", 0.4799, 0.0095, 0.6203], ["O", 0.2093, 0.9395, 0.7672], ["O", 0.0108, 0.5131, 0.6173], ["O", 0.0954, 0.4803, 0.9106], ["O", 0.7715, 0.9856, 0.8536], ["O", 0.8318, 0.6585, 0.6179], ["Nb", 0.4042, 0.591, 0.8366], ["O", 0.4695, 0.4612, 0.9134], ["O", 0.593, 0.4004, 0.7127], ["O", 0.5056, 0.7594, 0.864], ["O", 0.8736, 0.9739, 0.6754], ["O", 0.698, 0.7291, 0.9099], ["O", 0.0024, 0.2779, 0.8682], ["O", 0.3095, 0.6672, 0.6207], ["O", 0.6083, 0.0305, 0.8935], ["O", 0.534, 0.7373, 0.812], ["O", 0.2215, 0.4757, 0.7693], ["Mg", 0.5608, 0.3114, 0.7508], ["O", 0.0089, 0.583, 0.7723], ["Nb", 0.0462, 0.7791, 0.757], ["Nb", 0.9798, 0.344, 0.9445], ["Nb", 0.186, 0.0907, 0.7494], ["O", 0.5413, 0.2825, 0.8481], ["O", 0.8354, 0.1534, 0.6209], ["O", 0.6087, 0.3157, 0.9615], ["O", 0.7381, 0.2112, 0.8562], ["Nb", 0.4598, 0.3028, 0.9409], ["O", 0.293, 0.8822, 0.9148], ["Nb", 0.7683, 0.1496, 0.7638], ["O", 0.7518, 0.508, 0.7517], ["O", 0.6331, 0.1811, 0.7522], ["O", 0.2936, 0.1475, 0.6188]]}, "definitions": "The barrier for holes is the channel's valence edge less the insulator's, and that for electrons is the insulator's conduction edge less the channel's. By our own rule, the glass's valence edge passes over one filled level for every 20 anions, which in oxides usually puts it 0.2 to 0.7 eV under the highest, and with nitrogen can put it further. Its conduction edge passes over up to as many empty levels that are spread over fewer than ten atoms.", "run_times": ["r²SCAN and HSE06 on the channel's crystal (4 atoms): 11 s on 16 vCPUs (Intel Xeon).", "melt, quench and vibrations of the glass with PET-MAD, 6 runs (104 atoms): 1,626 to 1,750 s each on 4 vCPUs (AMD EPYC).", "r²SCAN relaxation of the glass in the DFT code, 6 runs (104 atoms): 154 to 998 s each on 16 vCPUs (AMD EPYC, Intel Xeon).", "levels of the glass in the DFT code, once with HSE06 and twice with dielectric-dependent PBE0, 6 runs (104 atoms): 451 to 1,021 s each on 16 vCPUs (AMD EPYC, Intel Xeon).", "melt and quench of the insulator on the channel with PET-MAD, 10 runs (281 atoms): 823 to 2,126 s each on 16 vCPUs (AMD EPYC, Intel Xeon).", "r²SCAN relaxation of the stack in the DFT code, 10 runs (371 atoms): 437 to 1,902 s each on 16 vCPUs (AMD EPYC, Intel Xeon)."]}